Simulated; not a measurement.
{"formula": "C4H16B10", "space_group": "C2/c", "property": "spin–orbit splittings at the band edges", "method": {"name": "r²SCAN with spin–orbit coupling", "program": "dft", "known_error": "In our tests on 11 semiconductors with no atom heavier than tellurium, r²SCAN's split-off energies were typically 5% under the measured ones (in Carrier and Wei, arXiv:cond-mat/0403409), while its gaps are usually too narrow, and its spin splittings have had only one test against measurement (Sakano et al., arXiv:1205.3005)."}, "notes": ["The bands, and so the gap, were made self-consistent with spin–orbit coupling, with no atom moved.", "The crystal has an inversion, which with time reversal keeps every level twofold, so no band's spins are split.", "Coordinates of k are in the reciprocal axes of the conventional cell.", "The remaining notes are on the crystal's structure and ground state.", "In a crystal of molecules, the gap in r²SCAN+rVV10 was typically 35 to 45% narrower than by G₀W₀ in our tests."], "structure": {"cell": {"a": 14.473, "b": 6.728, "c": 11.276, "beta": 113.63}, "sites": [["C", "8f", 0.0006, 0.0265, 0.3215], ["C", "8f", 0.2, 0.0691, 0.85], ["H", "8f", 0.0009, 0.1182, 0.8635], ["H", "8f", 0.0012, 0.4225, 0.8877], ["H", "8f", 0.1097, 0.193, 0.0886], ["H", "8f", 0.1134, 0.1934, 0.5236], ["H", "8f", 0.1867, 0.4381, 0.3443], ["H", "8f", 0.2025, 0.1531, 0.7685], ["H", "8f", 0.1931, 0.176, 0.9188], ["H", "8f", 0.2272, 0.4949, 0.6028], ["B", "8f", 0.0007, 0.4306, 0.3289], ["B", "8f", 0.0659, 0.2177, 0.1565], ["B", "8f", 0.0681, 0.2176, 0.4108], ["B", "8f", 0.1093, 0.3494, 0.305], ["B", "8f", 0.1116, 0.0854, 0.3059]], "relaxed_in": "r²SCAN+rVV10", "starting_structure": "a measured one from the Crystallography Open Database"}, "values": {"r²SCAN_gap_without_the_coupling_eV": 6.29, "r²SCAN_gap_with_the_coupling_eV": 6.29, "valence_top_at": "zone-boundary point k = (1, 0, 0)", "conduction_bottom_at": "zone-boundary point k = (1, 0, 0)", "valence_spin_splitting_meV": 0, "valence_spin_splitting_coefficient_α_eV_Å": 0, "conduction_spin_splitting_meV": 0, "conduction_spin_splitting_coefficient_α_eV_Å": 0}, "ground_state": {"method": "r²SCAN+rVV10", "program": "dft", "energy_above_hull_meV_per_atom": 2, "magnetic_order": "none"}, "notes_on_the_results": {"notes": ["Without the coupling, neither edge is a threefold level that lies clear of the other bands, so no split-off energy is given.", "The remaining notes are on the crystal's structure and ground state.", "Its volume ends 6% smaller than in the measured structure from which it began. The calculation leaves out thermal and zero-point expansion."]}, "run_times": {"this_property": ["r²SCAN single point, 2 runs (60 atoms): 6 s (24 k-points) and 17 s (100 k-points) on 16 vCPUs (AMD EPYC).", "r²SCAN single point with band energies, 3 runs (60 atoms, 24 k-points): from 9 s (bands at 15 k-points) to 11 s (bands at 61 k-points) on 16 vCPUs (AMD EPYC), summing to 30 s.", "r²SCAN+SOC single point with band energies (60 atoms, 24 k-points, with a search for the band edges over many further k-points): 24 s on 16 vCPUs (AMD EPYC).", "Together these used 21 vCPU-minutes."]}}